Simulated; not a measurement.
{"formula": "ZnScInS4", "space_group": "Imma", "property": "Bader charges", "method": {"name": "r²SCAN, with Bader's analysis of the density", "program": "our DFT code", "known_error": "In our tests on over 100 crystals, our DFT code's and VASP's mean charges of an element differed by 0.01 e in the median, and by about 0.3 e at most, in perchlorates, where our DFT code's match a calculation with all the electrons."}, "notes": ["Sites are numbered by element in the order of the structure's list, and are given only where an element's atoms differ by 0.05 e or more.", "A Bader charge is not an oxidation state: in a salt it's usually smaller, and in an alloy it also counts how the atoms share the space.", "Our own script averages the atoms' charges, and gives any maximum of the density on a bond between two like atoms of a non-metal or metalloid to those atoms.", "The remaining notes are on the crystal's structure and ground state.", "The gap in r²SCAN is typically 20 to 30% too narrow, by our tests."], "values": {"mean_charges_e": {"Zn": 1.02, "Sc": 1.9, "In": 1.47, "S": -1.1}, "charges_of_unlike_sites_e": {"S1": -1.14, "S2": -1.05}, "mean_basin_volumes_Å3": {"Zn": 13.9, "Sc": 10.0, "In": 14.7, "S": 27.3}}, "structure": {"cell": {"a": 7.419, "b": 7.496, "c": 10.636}, "sites": [["Zn", "4e", 0, 0.25, 0.6273], ["Sc", "4c", 0.25, 0.25, 0.25], ["In", "4a", 0, 0, 0], ["S", "8h", 0, 0.0109, 0.2492], ["S", "8i", 0.2438, 0.25, 0.0062]], "relaxed_in": "r²SCAN", "starting_structure": "a calculated one from the Alexandria database"}, "ground_state": {"method": "r²SCAN", "program": "our DFT code", "energy_above_hull_meV_per_atom": 20, "magnetic_order": "none"}, "run_times": {"this_property": ["Our DFT code, r²SCAN single point with Bader charges (14 atoms, 5×5×5 k-mesh): 24 s on 4 vCPUs (AMD EPYC)."]}}